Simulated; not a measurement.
{"formula": "Ba4Sb4Se11", "space_group": "Pnnm", "property": "refractive index and optical absorption", "method": {"name": "r²SCAN+rVV10 by independent particles, moved to HSE06's gap, without excitons, local fields, phonons or spin–orbit coupling", "program": "dft", "known_error": "In our tests on 54 crystals with direct gaps over 1.2 eV, it missed the refractive index measured below the gap by 3% on average, while Abbe numbers were about a quarter too high, and absorption near the edge was often only half the measured."}, "notes": ["Local fields, which are strong in a molecule or a molecular ion, would lower the index most along its bonds, and can halve the birefringence. If p, d or f levels of Sb form a band edge, spin–orbit coupling mixes them, which can brighten a weak or forbidden transition, though not one that parity forbids.", "The onsets share the error of HSE06's gap. In our tests on 150 semiconductors to which it gave 1 to 4 eV, HSE06 missed the measured gap by 0.3 eV on average, and was up to about 1 eV too narrow in ionic ones.", "Coordinates of k are in the reciprocal axes of the conventional cell.", "The remaining notes are on the crystal's structure and ground state.", "The gap in r²SCAN+rVV10 is typically 20 to 30% too narrow, by our tests."], "caution": "Some of these results are doubtful; see the notes after them.", "structure": {"cell": {"a": 8.901, "b": 28.017, "c": 9.232}, "sites": [["Ba", "8h", 0.0693, 0.2089, 0.2479], ["Ba", "8h", 0.1501, 0.5597, 0.2469], ["Sb", "4g", 0.0352, 0.9271, 0], ["Sb", "4g", 0.1365, 0.3388, 0], ["Sb", "4g", 0.3702, 0.8433, 0], ["Sb", "4g", 0.4178, 0.4361, 0], ["Se", "4e", 0, 0, 0.2991], ["Se", "4g", 0.1023, 0.4707, 0], ["Se", "4g", 0.1996, 0.1269, 0], ["Se", "4g", 0.2249, 0.765, 0], ["Se", "4g", 0.294, 0.2616, 0], ["Se", "4g", 0.3485, 0.6184, 0], ["Se", "4g", 0.3953, 0.9733, 0], ["Se", "8h", 0.0401, 0.6757, 0.2209], ["Se", "8h", 0.1795, 0.8838, 0.2052]], "relaxed_in": "r²SCAN+rVV10", "starting_structure": "a calculated one from the Materials Project"}, "values": {"refractive_index_at_long_wavelengths": 3.07, "electronic_permittivity": 9.41, "refractive_index_at_589_nm": 3.83, "refractive_index_at_589_nm_by_polarisation": {"along a": 3.83, "along b": 3.48, "along c": 4.14}, "birefringence_at_long_wavelengths": 0.253, "birefringence_at_589_nm": 0.66, "abbe_number": null, "onset_of_direct_absorption_at_1_per_μm_eV": 1.73, "onset_above_band_gap_eV": 0.03, "onset_of_direct_absorption_at_10_per_μm_eV": 1.85, "direct_absorption_at_589_nm_per_μm": 17, "efficiency_of_an_ideal_solar_cell_0.5_μm_thick_by_direct_absorption_percent": 28.1}, "ground_state": {"method": "r²SCAN+rVV10", "program": "dft", "energy_above_hull_meV_per_atom": 0, "magnetic_order": "none"}, "notes_on_the_results": {"notes": ["Every transition is moved up by 0.35 eV, which makes the least direct gap 1.70 eV, as in HSE06. That is also its band gap.", "The transition across r²SCAN+rVV10's least direct gap, at a point near k = (0, 0, 0.21), is weak: its Kane energy 2|p|²/m is 0.33 eV, as a mean over polarisations (0.00 along a, 0.98 along b and 0.00 along c). The first transition at that point whose mean Kane energy is 1 eV or more lies 0.54 eV higher.", "The polarisations' onsets lie close together: their spread, from where one reaches 1 per μm to where all do, is 0.03 eV.", "Up to 9 eV, the mean ε₂, smoothed by 0.1 eV, has a peak of 11 at 2.8 eV.", "Light of 589 nm lies above the direct gap, so the index there is the real part of a complex one, which we haven't tested and which can change fast with the wavelength. The mean index doesn't rise from 656 nm to 486, where it is 3.93 and 3.72, so it has no Abbe number.", "Sunlight (AM1.5G) offers 22.4 mA/cm² above the band gap of 1.70 eV, of which a film 500 nm thick on a mirror, with no reflection at its front, absorbs 21.7. With only the radiative loss of a perfect absorber with that gap, a film's efficiency would be 28.1%.", "Spin–orbit coupling, which is left out, narrows the least direct gap by 0.07 eV, and may move the onsets by as much."]}, "run_times": {"this_property": ["HSE06 single point with band energies (76 atoms, 4 k-points, bands at 3 k-points): 2.0 min on 32 vCPUs (Intel Xeon).", "r²SCAN+rVV10 single point with independent-particle optics (76 atoms, 12 k-points, 1,031 bands, k·p interpolation between the k-points): 3.7 min on 16 vCPUs (AMD EPYC).", "r²SCAN+rVV10 single point with independent-particle optics (76 atoms, 12 k-points, 1 k-point for the optics, 198 empty bands): 3.2 min on 16 vCPUs (AMD EPYC).", "Together these used 2.9 vCPU-hours."]}}